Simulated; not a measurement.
{"formula": "MgPuCl6", "space_group": "C2/m", "property": "one free layer's structure and bands, and the energy to peel it off the crystal", "method": {"name": "r²SCAN+rVV10, with HSE06 for the gap that is marked so", "program": "dft", "known_error": "Layers with moments or a Hubbard U are all but untested against measurement, and in our tests of r²SCAN+rVV10 on others its exfoliation energies lay within the wide scatter of measurements for three crystals and 35% under the one measurement for a fourth, the gaps of 11 monolayers were on average a fifth narrower than tunnelling spectra give on a substrate (which itself narrows them), and the ionisation energies of three dichalcogenides were within 0.15 eV of the usual values on a substrate, so that with the narrow gaps their affinities came out 0.4 to 0.6 eV too large, while wide-gap BN's ionisation energy was 1.5 eV too small. Those tests were all without HSE06."}, "notes": ["Here k is in the reciprocal vectors of the layer's cell.", "The f electrons may fill other orbitals in each run in HSE06 or with spin–orbit coupling, which isn't checked, so those gaps are less sure.", "The layer's other figures leave out spin–orbit coupling.", "The free layer keeps the order of spins that it has within the crystal, and no other was tried.", "The shortest contact between the crystal's layers is Cl–Cl.", "The layer was relaxed with about 14 Å of vacuum between its images, keeping its symmetry, and wasn't tested for distortions or unstable vibrations. Its cell is converged to about 0.3% by its stress, with any steps made between relaxations in fixed cells.", "The space group and the ground state are the bulk crystal's, as are the sizes of the errors in the later notes, though their warnings about the method hold for the layer too.", "The remaining notes are on the crystal's structure and ground state.", "A partly filled 5f shell has several states in r²SCAN, and a calculation can end in one that is up to 0.1 eV per atom above the lowest, with another gap and another ranking of the magnetic orders.", "r²SCAN puts the filled 5f levels of plutonium too high and the empty ones too low, so the real gap may be much wider than r²SCAN's, as it was by 1.5 to 2 eV in our tests of three dioxides.", "r²SCAN+rVV10 can choose the wrong magnetic order, or give one to a crystal that really has none."], "caution": "Some of these results are doubtful; see the notes after them.", "values": {"exfoliation_energy_meV_per_Å2": 12.5, "exfoliation_energy_meV_per_atom": 61, "layer_band_gap_eV": 1.18, "layer_gap_is_direct": false, "layer_least_direct_gap_within_one_spin_eV": 1.31, "layer_valence_top_at": "Γ", "layer_conduction_bottom_at": "k = (0.5, −0.5)", "layer_band_gap_hse06_eV": 2.62, "layer_band_gap_with_spin_orbit_eV": 1.25, "layer_ionisation_energy_eV": 7.83, "layer_electron_affinity_eV": 6.65, "layer_magnetic_order": "ferromagnetic", "layer_net_moment_μB_per_formula_unit": 4.0, "layer_thickness_between_outermost_nuclei_Å": 3.43, "layer_strain_when_freed_percent": {"least": -0.4, "greatest": 0.1}, "layer_spacing_in_the_crystal_Å": 5.41, "shortest_contact_between_layers_Å": 3.69}, "structure": {"free_layer": {"layer_group_in_its_standard_setting": "cmmm", "cell": {"a": 6.358, "b": 6.358, "gamma": 107.28}, "columns": ["element", "x", "y", "height_Å", "moment_within_its_sphere_μB"], "atoms": [["Mg", 0.0, 0.0, 0.0, 0.0], ["Pu", 0.5, 0.5, 0.0, 3.85], ["Cl", 0.2386, 0.2386, -1.716, -0.02], ["Cl", 0.7614, 0.7614, -1.716, -0.02], ["Cl", 0.2475, 0.7525, 0.0, -0.02], ["Cl", 0.7525, 0.2475, 0.0, -0.02], ["Cl", 0.2386, 0.2386, 1.716, -0.02], ["Cl", 0.7614, 0.7614, 1.716, -0.02]], "relaxed_in": "r²SCAN+rVV10"}, "bulk_crystal": {"cell": {"a": 6.373, "b": 10.828, "c": 6.351, "beta": 107.08}, "sites": [["Mg", "2a", 0, 0, 0], ["Pu", "2d", 0, 0.5, 0.5], ["Cl", "4i", 0.2494, 0, 0.7546], ["Cl", "8j", 0.2365, 0.1578, 0.2403]], "relaxed_in": "r²SCAN+rVV10", "starting_structure": "a calculated one from the Alexandria database"}}, "ground_state": {"method": "r²SCAN+rVV10", "program": "dft", "energy_above_hull_meV_per_atom": 45, "magnetic_order": "ferromagnetic", "kind_of_order_is_decided_in_this_method": false}, "notes_on_the_results": {"notes": ["Where the edges lie is less sure than the gap, since other valleys may come close.", "In HSE06, by the DFT code, at the same positions and without spin–orbit coupling, the layer's gap is 2.62 eV. The crystal's gap in HSE06 is 2.59 eV.", "In the DFT code's r²SCAN+rVV10, the layer's gap is 1.25 eV with spin–orbit coupling and 1.18 eV without. The run with the coupling was started with the spins along the layer's normal.", "The layer keeps about the crystal's gap, which suggests that its f electrons fill the same orbitals. If they don't, the exfoliation energy may be far off.", "The remaining notes are on the crystal's structure and ground state.", "The ground state's moments on plutonium are the spins alone, without the orbital moments that spin–orbit coupling brings. The real moments on plutonium, and their order, may be quite different, or they may vanish.", "The magnetic order is undecided, since the lowest states are too close to rank with confidence.", "The gap depends on the order: in r²SCAN+rVV10 and on the same k-points, another state, with opposed spins and no net moment, has a gap that is 0.10 eV wider."]}, "run_times": {"this_property": ["r²SCAN+rVV10 single point, 3 runs (8 atoms, spin-polarised): from 1.7 min to 3.1 min (both of those: 16 k-points, cell with vacuum) on 4 vCPUs (Intel Xeon), summing to 7.5 min.", "r²SCAN+rVV10 single point, 2 runs (8 atoms, 80 k-points, spin-polarised): 30 to 32 s each on 16 vCPUs (Intel Xeon).", "r²SCAN+rVV10 relaxation in a fixed cell, 5 runs (8 atoms, 16 k-points, spin-polarised, cell with vacuum): from 59 s to 82 s (both of those: 4 steps) on 16 vCPUs (Intel Xeon), summing to 5.9 min.", "r²SCAN+rVV10 single point with band energies, 5 runs (8 atoms, spin-polarised, cell with vacuum): from 31 s (16 k-points, bands at 20 k-points) to 54 s (16 k-points, bands at 34 k-points) on 16 vCPUs (Intel Xeon), summing to 3.6 min.", "HSE06 single point with band energies, 2 runs (8 atoms, 12 k-points, bands at 2 k-points, spin-polarised, cell with vacuum): 4.0 to 4.2 min each on 32 vCPUs (Intel Xeon).", "HSE06 single point with band energies (8 atoms, 36 k-points, bands at 3 k-points, spin-polarised): 2.8 min on 16 vCPUs (Intel Xeon).", "PBEsol+U single point, 4 runs (8 atoms, spin-polarised): from 6 s (18 k-points) to 26 s (9 k-points, cell with vacuum) on 4 vCPUs, summing to 59 s.", "PBEsol+U search for the lowest filling of the orbitals, 2 runs (8 atoms, spin-polarised, light settings): 54 s (18 k-points) and 1.7 min (9 k-points, cell with vacuum) on 4 vCPUs.", "HSE06 single point with band energies, with its SCF unconverged, 2 runs (8 atoms, 36 k-points, bands at 3 k-points, spin-polarised): 57 s to 2.3 min each on 16 vCPUs (Intel Xeon).", "r²SCAN+rVV10+SOC single point with band energies (8 atoms, 12 k-points, bands at 12 k-points, cell with vacuum): 2.5 min on 16 vCPUs (Intel Xeon).", "Together these used 10 vCPU-hours."]}}